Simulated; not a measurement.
{"formula": "Eu2MgNpO6", "space_group": "C2/m", "property": "Mössbauer parameters", "of": {"nucleus": "151Eu"}, "method": {"name": "r²SCAN", "program": "dft", "known_error": "In our tests its isomer shifts missed 26 measured ones by 1.3 mm/s on average, of a range of 14."}, "notes": ["The parameters are for atoms at rest. Velocities are for the γ ray of 21.54 keV. They are calculated without the U, on the structure and in the magnetic order that r²SCAN+U gave. The coupling is eQVzz, for the ground level's tabulated quadrupole moment Q of +903 mb (Stone, IAEA, INDC(NDS)-0833, 2021).", "The isomer shift is against EuF₃, from the density at the nucleus by a straight line that is fitted to the measured shifts of 26 sites. It spreads the shifts of Eu(II) about half as widely again as they are measured. For Eu(III) it has held only in oxides and a fluoride. Beside Cl and Br, r²SCAN left that ion partly divalent, and its shift 4 mm/s too low. We haven't compared this nucleus's calculated couplings with measured ones.", "Spin–orbit coupling is left out, which can move the gradients at and beside Eu and Np. In our tests it moved some heavy elements' by next to nothing, and Bi's in Bi₂Se₃ by over half.", "The gradients are those of the magnetic state, whose order, uneven filling of the orbitals or slight distortion can give a site a gradient or an asymmetry that the structure's symmetry forbids.", "In a metal, Eu that is really trivalent or of intermediate valence can come out too nearly divalent, with a shift that is several mm/s too low.", "The remaining notes are on the crystal's structure and ground state.", "One compound that might be among its lowest competing phases, Eu₄Np₃O₁₂ (structure by analogy, space group P1, with 19 atoms in its primitive cell), went uncalculated, so the energy above the hull may be too low.", "r²SCAN can make the volume of a compound of divalent Eu 5% too small. It also binds trivalent Eu too weakly, by about 0.6 eV for each Eu atom beyond its usual error, in our test against measurement.", "The ground state's moments on neptunium are the spins alone, without the orbital moments that spin–orbit coupling brings. The real moments on neptunium, and their order, may be quite different, or they may vanish.", "r²SCAN+U can choose the wrong magnetic order, or give one to a crystal that really has none."], "caution": "The crystal's structure or ground state is in some doubt; see the notes after the results.", "values": {"sites": {"Eu": {"isomer_shift_mm_per_s": -6.5, "quadrupole_coupling_mm_per_s": null}}}, "structure": {"cell": {"a": 9.824, "b": 5.713, "c": 5.805, "beta": 123.44}, "sites": [["Eu", "4i", 0.2566, 0, 0.7864], ["Mg", "2a", 0, 0, 0], ["Np", "2d", 0, 0.5, 0.5], ["O", "4i", 0.2553, 0, 0.3678], ["O", "8j", 0.0665, 0.2472, 0.8232]], "relaxed_in": "r²SCAN+U (U = 1 eV on Np)", "starting_structure": "a calculated one from the Open Quantum Materials Database"}, "ground_state": {"method": "r²SCAN+U", "program": "dft", "energy_above_hull_meV_per_atom": 76, "magnetic_order": "ferromagnetic", "kind_of_order_is_decided_in_this_method": false}, "notes_on_the_results": {"notes": ["At Eu the calculation gives a quadrupole coupling eQVzz of −15.55 mm/s, from Vzz = −12.4 along c (towards a neighbouring O) and η = 0.74, with Vzz in 10²¹ V/m².", "No quadrupole coupling is given as a value, since the f shell isn't half full, and this calculation can't be relied on for which of its orbitals are filled.", "No hyperfine field is given, since in our tests at Eu and Gd its contact part was 3 to 8 times the whole measured field.", "The remaining notes are on the crystal's structure and ground state.", "The crystal's relaxation moved far from the starting structure.", "The crystal's relaxation began in space group I4/m with 10 atoms in the primitive cell, and didn't keep that symmetry.", "Its Eu has a moment of about 6 μB, which marks it as trivalent, or nearly so. The real trivalent ion has no moment in its ground state, since its orbital moment, which is left out here, cancels its spin. r²SCAN+U also puts its one empty majority-spin 4f level at or just above the Fermi level, which closes any real gap or makes it far too narrow.", "The magnetic order is undecided, since the lowest states are too close to rank with confidence.", "The electrons with a U may settle in several states, and this is the lowest that a search found in this cell. An order of f orbitals can distort a crystal far more here than it really does.", "r²SCAN puts europium's filled 4f states too high, which often closes a gap, and then makes its magnetic order unreliable. In that functional the crystal's electrons nearly fill whole bands, so the real one may well be a semiconductor."]}, "run_times": {"this_property": ["r²SCAN single point (10 atoms, 4×4×4 k-mesh, spin-polarised): 4.5 min on 4 vCPUs (Intel Xeon).", "r²SCAN single point (10 atoms, 9×9×9 k-mesh, spin-polarised): 11 min on 32 vCPUs (Intel Xeon).", "r²SCAN single point with electric field gradients, 2 runs (10 atoms, spin-polarised): 12 min (11×11×11 k-mesh) and 22 min (3,150 k-points) on 16 vCPUs.", "Together these used 15 vCPU-hours."]}}